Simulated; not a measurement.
{"subject": "A step of wet etching: the Si–H bond of SiH(NH₂)₂–H, attacked in water by HO₂⁻, as an oxidant, with 3 further water molecules", "context": "The cluster is a free molecule that stands for one site of hydrogen-rich nitride or polysilazane, with no lattice to hold it. The etchant is met in the SC-1 clean. Clusters and etchants are crossed systematically, so this needn't be a workable etch, and one step's rate isn't a film's etch rate.", "cluster_smiles": "N[SiH:1](N)[H:2]", "etchant_smiles": "[O-:3][OH:4]", "numbered_atoms": "1 is the centre, 2 leaves it, and 3 or an atom like it attacks, and parts from 4. Protons on N, O, S and halogens are free to move, so the names are of the starting forms.", "total_charge": -1, "method": {"search": "A learned potential (OrbMol-v2), with a correction for the solvent that we fitted to DFT, searched at random for the complexes, intermediates and saddles, with protons passing directly or by way of the other molecules. It kept only paths on which the named etchant breaks the named bond, though a water may bind the centre too, and which leave the cluster's other bonds whole. So an attack by another of the molecules, on another bond or on a capping group may be faster. Most of that search ran on a quicker network that we taught to copy the potential, which then refined the lowest. All structures are closed shells, so no path by way of radicals, or of the solid's own electrons and holes, was searched.", "structures_and_vibrations": "B3LYP-D4 in PySCF, in a C-PCM continuum of water with SMD's radii (but at least 2 Å for metals), then converged the lowest candidates, followed each saddle downhill to both its ends by relaxations in short steps, and gave the vibrations, by differences of its forces. Its basis is def2-SVP on H to F, and def2-TZVP on heavier atoms without the main groups' f functions, with diffuse functions on N, chalcogens and halogens. Every structure, vibration and energy here is from DFT or beyond. ", "energies": "Final energies are single points by PySCF, in the def2-TZVPD basis with density fitting, in SMD's continuum of water at 25 °C, with SMD18's radii for Br and I and at least 2 Å for each metal. Elements past Kr have def2's scalar-relativistic core potentials, and there is no other relativity, no spin–orbit coupling and no counterpoise correction. The second continuum is C-PCM, with 1.2 times the van der Waals radii (1.32 Å for H, and at least 2.4 Å for metals) and no surface tensions. The values in a vacuum are on the same structures. There most ions with two or more negative charges don't bind their last electrons, which only the basis holds in. CCSD(T) is a composite estimate of its basis limit in a vacuum, with ωB97M-V's solvation energy added: Hartree–Fock in quadruple zeta, MP2's correlation extrapolated from triple and quadruple zeta (both by PySCF), and Psi4's DLPNO-CCSD(T) less its local MP2 in triple zeta, with its normal cut-offs, but for a tight one on pairs and looser ones on triples. The bases are jun-cc-pV(n+d)Z for H, B to F and Al to Cl, cc-pwCVnZ for the d block, and aug-cc-pwCVnZ less its highest diffuse shell for the heavier p block, with core potentials from Cu on. The d block's outer cores and the heavier p block's d shells are correlated, and other cores are frozen. On 14 small reactions of ours, the local approximation was 0.014 eV (0.6% of their mean size) from canonical CCSD(T) on average, and at most 0.04 eV (3%), and bound every complex a little too weakly.", "charges_and_bond_orders": "Charges, Wiberg's bond orders (both in intrinsic atomic orbitals) and frontier levels are ωB97M-V's in SMD. Atoms are numbered by their lines in that point's own structure, and angles are in degrees.", "free_energies": "A free energy adds to each method's energy the zero-point and thermal terms of a rigid rotor and harmonic oscillator, with Grimme's free-rotor entropy for soft modes, at 1 mol/L. Each state is the lowest arrangement that was found for it, with no symmetry number or entropy of conformers, so values are for one bond. Changes of conformer and of hydrogen bonds, the moves of protons away from an intermediate's centre or within the reactants' and products' complexes, and a metal's uptake of water are all taken to be fast.", "barriers_and_rates": "The barrier is the largest rise in free energy along the path, from the separate reactants, their complex, or any intermediate that is reached before that rise's top. B3LYP-D4, with estimated thermal terms, judges which minima off the path are so reached. But where such a minimum seemed deep enough to raise the barrier, and its way in lay within about 30 kJ/mol of that top, ωB97M-V at 25 °C settles it for all methods. Every method's barrier is along the path that is lowest by ωB97M-V, which needn't be its own lowest. Rates are Eyring's, with no tunnelling or recrossing. The continuum is that of pure water at 25 °C at every temperature, which is a rough stand-in for a hot or concentrated bath, and its own entropy is counted in the energy. Bringing molecules together costs a gas's entropy here, so a barrier from the separate reactants probably grows too fast with temperature, by roughly 15 kJ/mol in 100 K, and these rates give no reliable activation energy."}, "known_errors": "These calculations missed their check against measurements, in every method. On 31 measured rates of molecules in water, ωB97M-V's barriers are 13 kJ/mol (17%) off on average, which is over a hundredfold in rate. It orders 49 of 53 clearly different pairs of molecules' rates rightly, but its differences are about as far off as the measured ones are large. Against 19 etch rates of Si, Ge and their compounds, each taken as one site's barrier, it's 27 kJ/mol (30%) off, and orders only 16 of 21 clear pairs rightly, so it doesn't predict selectivities. Its 22 activation energies are 30 kJ/mol (51%) too low on average. No molecule tested an oxidation, fluoride's attack on Si, or any bond of Si or Ge but Si–O, and nothing tested HfO₂, ZrO₂, a low-k film or any III–V compound but AlN. For Si–Si and Si–H bonds, ωB97M-V's barriers are 4 kJ/mol (5%) off on average against five etch rates of silicon, in baths with no oxidant. In our oxidations by peroxides, ωB97M-V is on average 14 kJ/mol (about 12% of the barrier) above CCSD(T) at 100 highest saddles whose O–O is over 1.7 Å, by up to 49, but on average level with it at 292 shorter ones. So a barrier with a long O–O is probably too high, and its choice between two mechanisms with unlike O–O lengths is unreliable. The products' complex is the lowest oxidised form that was found, which may lie further steps beyond the last saddle. In our own tests, three new searches in place of the one, with an earlier and less thorough way of following them up, moved 102 barriers by 4 kJ/mol (6%) on average, 13 of them by over 10, and by at most 26. Converging and vibrating the structures again in a triple-zeta basis on every atom moved 21 smaller cases' barriers by 1.2 kJ/mol (1.4%) on average, and by at most 4. The forces leave out the grid's response. Adding it, on a finer grid, moved 34 structures' free energies by 0.3 kJ/mol on average (0.4% of a typical barrier), and by at most 3.", "separate_reactants": {"about": "The zero of every level is the cluster alone at 1 mol/L, and the etchant together with its waters at 1 mol/L, each in the continuum. The etchant's waters are arranged as in a further search, for forms with fewer hydrogen bonds, whose softer vibrations lower the free energy. ", "cluster": {"centre": "Si2", "centre's_charge": 1.24, "centre's_neighbours": [{"atoms": "Si2–H6", "group": "H, which leaves", "length_ang": 1.483, "bond_order": 0.9, "charge": -0.2}, {"atoms": "Si2–N1", "group": "NH₂", "length_ang": 1.726, "bond_order": 0.84, "charge": -1.06, "hydrogen_bonds_accepted": 0, "angle_from_the_leaving_atom": 106}, {"atoms": "Si2–N3", "group": "NH₂", "length_ang": 1.726, "bond_order": 0.84, "charge": -1.06, "hydrogen_bonds_accepted": 0, "angle_from_the_leaving_atom": 106}, {"atoms": "Si2–H7", "group": "H", "length_ang": 1.483, "bond_order": 0.9, "charge": -0.2, "angle_from_the_leaving_atom": 113}], "highest_filled_eV": -9.402, "lowest_empty_eV": 1.186}, "etchant_with_its_waters": {"molecules": "HO₂⁻ + 3 H₂O", "highest_filled_eV": -8.871, "imaginary_modes_counted_as_real_per_cm": ["54i"]}}, "mechanism": "oxidation in several steps", "lowest_path_found": [{"point": "the reactants' complex", "molecules": "SiH₆N₂ + HO₂⁻ + 3 H₂O", "free_energy_at_25_C_kJ_per_mol": {"ωB97M-V": 29.7, "PBE0-D3(BJ)": 24.0, "r²SCAN-D4": 21.5, "LC-ωPBE-D3(BJ)": 31.6, "CCSD(T)": 31.0, "ωB97M-V in C-PCM": 34.1}, "energy_without_thermal_terms_by_ωB97M-V_kJ_per_mol": -36.1, "centre": "Si2", "centre's_charge": 1.26, "centre's_neighbours": [{"atoms": "Si2–H4", "group": "H, which leaves", "length_ang": 1.487, "bond_order": 0.88, "charge": -0.2}, {"atoms": "Si2–N1", "group": "NH₂", "length_ang": 1.723, "bond_order": 0.84, "charge": -1.03, "hydrogen_bonds_accepted": 1, "angle_from_the_leaving_atom": 116}, {"atoms": "Si2–N3", "group": "NH₂", "length_ang": 1.738, "bond_order": 0.8, "charge": -1.01, "hydrogen_bonds_accepted": 1, "angle_from_the_leaving_atom": 104}, {"atoms": "Si2–H12", "group": "H", "length_ang": 1.487, "bond_order": 0.88, "charge": -0.2, "angle_from_the_leaving_atom": 109}]}, {"point": "saddle 1", "what": "Between the two ends of its descents, Si2–O8 forms and H18 moves from O8 to O5.", "unstable_mode_per_cm": "382i", "that_mode_mostly_changes": ["O8–H18", "O5–H18"], "free_energy_at_25_C_kJ_per_mol": {"ωB97M-V": 53.4, "PBE0-D3(BJ)": 48.6, "r²SCAN-D4": 42.4, "LC-ωPBE-D3(BJ)": 54.5, "CCSD(T)": 58.3, "ωB97M-V in C-PCM": 57.0}, "energy_without_thermal_terms_by_ωB97M-V_kJ_per_mol": -9.1, "centre": "Si2", "centre's_charge": 1.24, "centre's_neighbours": [{"atoms": "Si2–H4", "group": "H, which leaves", "length_ang": 1.493, "bond_order": 0.89, "charge": -0.21}, {"atoms": "Si2–N1", "group": "NH₂", "length_ang": 1.744, "bond_order": 0.79, "charge": -1.01, "hydrogen_bonds_accepted": 1, "angle_from_the_leaving_atom": 104}, {"atoms": "Si2–N3", "group": "NH₂", "length_ang": 1.742, "bond_order": 0.8, "charge": -1.0, "hydrogen_bonds_accepted": 1, "angle_from_the_leaving_atom": 103}, {"atoms": "Si2–O8", "group": "OH", "length_ang": 2.774, "bond_order": 0.08, "charge": -0.9, "hydrogen_bonds_accepted": 2, "angle_from_the_leaving_atom": 177}, {"atoms": "Si2–H12", "group": "H", "length_ang": 1.479, "bond_order": 0.88, "charge": -0.2, "angle_from_the_leaving_atom": 107}], "other_changing_bonds": [{"atoms": "O5–H18", "length_ang": 1.153, "bond_order": 0.49}, {"atoms": "O8–H18", "length_ang": 1.28, "bond_order": 0.38}]}, {"point": "intermediate 1", "what": "an adduct", "molecules": "SiH₇N₂O⁻ + H₂O₂ + 2 H₂O", "free_energy_at_25_C_kJ_per_mol": {"ωB97M-V": 36.2, "PBE0-D3(BJ)": 29.6, "r²SCAN-D4": 23.5, "LC-ωPBE-D3(BJ)": 38.7, "CCSD(T)": 37.7, "ωB97M-V in C-PCM": 34.2}, "energy_without_thermal_terms_by_ωB97M-V_kJ_per_mol": -52.4, "centre": "Si2", "centre's_charge": 1.28, "centre's_neighbours": [{"atoms": "Si2–H4", "group": "H, which leaves", "length_ang": 1.508, "bond_order": 0.82, "charge": -0.25}, {"atoms": "Si2–N1", "group": "NH₂", "length_ang": 1.784, "bond_order": 0.71, "charge": -0.98, "hydrogen_bonds_accepted": 1, "angle_from_the_leaving_atom": 124}, {"atoms": "Si2–N3", "group": "NH₂", "length_ang": 1.788, "bond_order": 0.71, "charge": -0.98, "hydrogen_bonds_accepted": 1, "angle_from_the_leaving_atom": 120}, {"atoms": "Si2–O8", "group": "OH", "length_ang": 1.814, "bond_order": 0.48, "charge": -0.93, "hydrogen_bonds_accepted": 1, "angle_from_the_leaving_atom": 91}, {"atoms": "Si2–H12", "group": "H", "length_ang": 1.582, "bond_order": 0.7, "charge": -0.33, "angle_from_the_leaving_atom": 91}]}, {"point": "saddle 2", "what": "Between the two ends of its descents, H19 moves from O6 to N3.", "unstable_mode_per_cm": "521i", "that_mode_mostly_changes": ["N3–H19", "O6–H19"], "free_energy_at_25_C_kJ_per_mol": {"ωB97M-V": 42.4, "PBE0-D3(BJ)": 34.5, "r²SCAN-D4": 28.1, "LC-ωPBE-D3(BJ)": 42.4, "CCSD(T)": 44.4, "ωB97M-V in C-PCM": 42.8}, "energy_without_thermal_terms_by_ωB97M-V_kJ_per_mol": -35.3, "centre": "Si2", "centre's_charge": 1.26, "centre's_neighbours": [{"atoms": "Si2–H4", "group": "H, which leaves", "length_ang": 1.503, "bond_order": 0.84, "charge": -0.25}, {"atoms": "Si2–N1", "group": "NH₂", "length_ang": 1.772, "bond_order": 0.73, "charge": -0.99, "hydrogen_bonds_accepted": 1, "angle_from_the_leaving_atom": 122}, {"atoms": "Si2–N3", "group": "NH₂", "length_ang": 1.915, "bond_order": 0.54, "charge": -0.92, "hydrogen_bonds_accepted": 1, "angle_from_the_leaving_atom": 93}, {"atoms": "Si2–O8", "group": "OH", "length_ang": 1.833, "bond_order": 0.48, "charge": -0.94, "hydrogen_bonds_accepted": 1, "angle_from_the_leaving_atom": 91}, {"atoms": "Si2–H12", "group": "H", "length_ang": 1.5, "bond_order": 0.84, "charge": -0.26, "angle_from_the_leaving_atom": 116}], "other_changing_bonds": [{"atoms": "N3–H19", "length_ang": 1.385, "bond_order": 0.38}, {"atoms": "O6–H19", "length_ang": 1.149, "bond_order": 0.49}]}, {"point": "intermediate 2", "what": "an adduct", "molecules": "SiH₈N₂O + HO₂⁻ + 2 H₂O", "free_energy_at_25_C_kJ_per_mol": {"ωB97M-V": 9.3, "PBE0-D3(BJ)": 6.3, "r²SCAN-D4": 0.9, "LC-ωPBE-D3(BJ)": 10.7, "CCSD(T)": 13.7, "ωB97M-V in C-PCM": 18.5}, "energy_without_thermal_terms_by_ωB97M-V_kJ_per_mol": -69.4, "centre": "Si2", "centre's_charge": 1.28, "centre's_neighbours": [{"atoms": "Si2–H4", "group": "H, which leaves", "length_ang": 1.487, "bond_order": 0.84, "charge": -0.24}, {"atoms": "Si2–N1", "group": "NH₃", "length_ang": 2.226, "bond_order": 0.3, "charge": -0.78, "hydrogen_bonds_accepted": 0, "angle_from_the_leaving_atom": 80}, {"atoms": "Si2–N3", "group": "NH₂", "length_ang": 1.756, "bond_order": 0.76, "charge": -1.01, "hydrogen_bonds_accepted": 1, "angle_from_the_leaving_atom": 117}, {"atoms": "Si2–O8", "group": "OH", "length_ang": 1.715, "bond_order": 0.64, "charge": -0.98, "hydrogen_bonds_accepted": 0, "angle_from_the_leaving_atom": 99}, {"atoms": "Si2–H12", "group": "H", "length_ang": 1.485, "bond_order": 0.86, "charge": -0.22, "angle_from_the_leaving_atom": 117}]}, {"point": "saddle 3", "what": "Between the two ends of its descents, Si2–O5 forms, H10 moves from O6 to N1 and H21 moves from O5 to O7.", "unstable_mode_per_cm": "84i", "that_mode_mostly_changes": ["Si2–O5"], "free_energy_at_25_C_kJ_per_mol": {"ωB97M-V": 75.1, "PBE0-D3(BJ)": 69.1, "r²SCAN-D4": 56.4, "LC-ωPBE-D3(BJ)": 74.8, "CCSD(T)": 80.6, "ωB97M-V in C-PCM": 85.1}, "energy_without_thermal_terms_by_ωB97M-V_kJ_per_mol": -14.5, "centre": "Si2", "centre's_charge": 1.26, "centre's_neighbours": [{"atoms": "Si2–H4", "group": "H, which leaves", "length_ang": 1.497, "bond_order": 0.84, "charge": -0.23}, {"atoms": "Si2–N1", "group": "NH₃", "length_ang": 1.875, "bond_order": 0.55, "charge": -0.81, "hydrogen_bonds_accepted": 0, "angle_from_the_leaving_atom": 148}, {"atoms": "Si2–N3", "group": "NH₃", "length_ang": 1.993, "bond_order": 0.46, "charge": -0.78, "hydrogen_bonds_accepted": 0, "angle_from_the_leaving_atom": 85}, {"atoms": "Si2–O5", "group": "OH(O)", "length_ang": 2.672, "bond_order": 0.1, "charge": -0.5, "hydrogen_bonds_accepted": 0, "angle_from_the_leaving_atom": 75}, {"atoms": "Si2–O8", "group": "OH", "length_ang": 1.735, "bond_order": 0.61, "charge": -0.96, "hydrogen_bonds_accepted": 0, "angle_from_the_leaving_atom": 94}, {"atoms": "Si2–H12", "group": "H", "length_ang": 1.492, "bond_order": 0.85, "charge": -0.24, "angle_from_the_leaving_atom": 109}], "other_changing_bonds": [{"atoms": "N1–H10", "length_ang": 1.108, "bond_order": 0.65}, {"atoms": "O5–H21", "length_ang": 1.021, "bond_order": 0.68}, {"atoms": "O6–H10", "length_ang": 1.493, "bond_order": 0.21}]}, {"point": "intermediate 3", "what": "an adduct", "molecules": "SiH₉N₂O₃⁻ + 2 H₂O", "free_energy_at_25_C_kJ_per_mol": {"ωB97M-V": -4.7, "PBE0-D3(BJ)": -4.6, "r²SCAN-D4": -20.6, "LC-ωPBE-D3(BJ)": -1.7, "CCSD(T)": -1.2, "ωB97M-V in C-PCM": 1.6}, "energy_without_thermal_terms_by_ωB97M-V_kJ_per_mol": -96.2, "centre": "Si2", "centre's_charge": 1.27, "centre's_neighbours": [{"atoms": "Si2–H4", "group": "H, which leaves", "length_ang": 1.537, "bond_order": 0.76, "charge": -0.31}, {"atoms": "Si2–N1", "group": "NH₃", "length_ang": 2.026, "bond_order": 0.41, "charge": -0.76, "hydrogen_bonds_accepted": 0, "angle_from_the_leaving_atom": 90}, {"atoms": "Si2–N3", "group": "NH₃", "length_ang": 2.024, "bond_order": 0.41, "charge": -0.76, "hydrogen_bonds_accepted": 0, "angle_from_the_leaving_atom": 90}, {"atoms": "Si2–O6", "group": "O(O)", "length_ang": 1.796, "bond_order": 0.53, "charge": -0.66, "hydrogen_bonds_accepted": 0, "angle_from_the_leaving_atom": 82}, {"atoms": "Si2–O8", "group": "OH", "length_ang": 1.741, "bond_order": 0.58, "charge": -1.01, "hydrogen_bonds_accepted": 0, "angle_from_the_leaving_atom": 175}, {"atoms": "Si2–H12", "group": "H", "length_ang": 1.532, "bond_order": 0.77, "charge": -0.31, "angle_from_the_leaving_atom": 93}]}, {"point": "saddle 4", "what": "Between the two ends of its descents, H4–O6 forms, Si2–H4 breaks, O5–O6 breaks and H11 moves from N1 to O5.", "unstable_mode_per_cm": "717i", "that_mode_mostly_changes": ["H4–O6"], "free_energy_at_25_C_kJ_per_mol": {"ωB97M-V": 68.7, "PBE0-D3(BJ)": 56.7, "r²SCAN-D4": 18.6, "LC-ωPBE-D3(BJ)": 92.3, "CCSD(T)": 57.1, "ωB97M-V in C-PCM": 67.3}, "energy_without_thermal_terms_by_ωB97M-V_kJ_per_mol": -12.1, "centre": "Si2", "centre's_charge": 1.34, "centre's_neighbours": [{"atoms": "Si2–H4", "group": "H, which leaves", "length_ang": 1.626, "bond_order": 0.53, "charge": -0.22}, {"atoms": "Si2–N1", "group": "NH₂", "length_ang": 1.811, "bond_order": 0.62, "charge": -1.03, "hydrogen_bonds_accepted": 1, "angle_from_the_leaving_atom": 157}, {"atoms": "Si2–N3", "group": "NH₃", "length_ang": 2.118, "bond_order": 0.35, "charge": -0.77, "hydrogen_bonds_accepted": 0, "angle_from_the_leaving_atom": 84}, {"atoms": "Si2–O6", "group": "O(O)", "length_ang": 1.768, "bond_order": 0.52, "charge": -0.62, "hydrogen_bonds_accepted": 0, "angle_from_the_leaving_atom": 62}, {"atoms": "Si2–O8", "group": "OH", "length_ang": 1.757, "bond_order": 0.58, "charge": -0.98, "hydrogen_bonds_accepted": 0, "angle_from_the_leaving_atom": 96}, {"atoms": "Si2–H12", "group": "H", "length_ang": 1.516, "bond_order": 0.77, "charge": -0.28, "angle_from_the_leaving_atom": 94}], "other_changing_bonds": [{"atoms": "H4–O6", "length_ang": 1.743, "bond_order": 0.21}, {"atoms": "O5–O6", "length_ang": 1.722, "bond_order": 0.7}]}, {"point": "the products' complex", "molecules": "SiH₅N₂O⁻ + 4 H₂O", "free_energy_at_25_C_kJ_per_mol": {"ωB97M-V": -423.3, "PBE0-D3(BJ)": -423.0, "r²SCAN-D4": -428.0, "LC-ωPBE-D3(BJ)": -421.0, "CCSD(T)": -433.9, "ωB97M-V in C-PCM": -423.3}, "energy_without_thermal_terms_by_ωB97M-V_kJ_per_mol": -504.3, "centre": "Si2", "centre's_charge": 1.53, "centre's_neighbours": [{"atoms": "Si2–H4", "group": "H(O), which leaves", "length_ang": 2.751, "bond_order": 0, "charge": 0.37}, {"atoms": "Si2–N1", "group": "NH₂", "length_ang": 1.754, "bond_order": 0.71, "charge": -1.03, "hydrogen_bonds_accepted": 1}, {"atoms": "Si2–N3", "group": "NH₂", "length_ang": 1.733, "bond_order": 0.8, "charge": -1.06, "hydrogen_bonds_accepted": 0}, {"atoms": "Si2–O6", "group": "O", "length_ang": 1.605, "bond_order": 0.93, "charge": -1.09, "hydrogen_bonds_accepted": 1}, {"atoms": "Si2–H12", "group": "H", "length_ang": 1.497, "bond_order": 0.82, "charge": -0.25}]}], "barrier": {"at_25_C_kJ_per_mol": {"ωB97M-V": 75.1, "PBE0-D3(BJ)": 69.1, "r²SCAN-D4": 60.2, "LC-ωPBE-D3(BJ)": 94.0, "CCSD(T)": 80.6, "ωB97M-V in C-PCM": 85.1}, "range_over_the_methods_kJ_per_mol": 33.8, "that_range_as_percent_of_ωB97M-V's_barrier": 45, "by_ωB97M-V_it_runs": "from the separate reactants to saddle 3", "its_parts_by_ωB97M-V_kJ_per_mol": {"energy_in_a_vacuum": 36.0, "the_continuum": -50.4, "zero_point_energy": 25.9, "thermal_enthalpy": -11.8, "minus_T_times_entropy": 75.5}, "the_same_rise_by_the_structures'_B3LYP-D4_kJ_per_mol": 79.9}, "rates": [{"celsius": 25, "barrier_by_ωB97M-V_kJ_per_mol": 75.1, "log10_of_the_rate_per_second_with_1_mol_per_L_of_etchant": {"ωB97M-V": -0.4, "PBE0-D3(BJ)": 0.7, "r²SCAN-D4": 2.3, "LC-ωPBE-D3(BJ)": -3.7, "CCSD(T)": -1.3, "ωB97M-V in C-PCM": -2.1}, "log10_of_the_dilute_rate_constant_from_the_separate_reactants_by_ωB97M-V_L_per_mol_s": -0.4}, {"celsius": 80, "barrier_by_ωB97M-V_kJ_per_mol": 88.1, "log10_of_the_rate_per_second_with_1_mol_per_L_of_etchant": {"ωB97M-V": -0.2, "PBE0-D3(BJ)": 0.7, "r²SCAN-D4": 2.6, "LC-ωPBE-D3(BJ)": -2.6, "CCSD(T)": -1.0, "ωB97M-V in C-PCM": -1.6}}], "another_path": {"mechanism": "oxidation in several steps", "points": ["the reactants' complex", {"point": "saddle 5", "what": "Between the two ends of its descents, Si2–O5 forms.", "unstable_mode_per_cm": "103i", "that_mode_mostly_changes": ["Si2–O5"], "free_energy_at_25_C_kJ_per_mol": {"ωB97M-V": 44.2, "PBE0-D3(BJ)": 43.7, "r²SCAN-D4": 38.0, "LC-ωPBE-D3(BJ)": 48.3, "CCSD(T)": 46.8, "ωB97M-V in C-PCM": 45.3}, "energy_without_thermal_terms_by_ωB97M-V_kJ_per_mol": -26.0, "centre": "Si2", "centre's_charge": 1.23, "centre's_neighbours": [{"atoms": "Si2–H4", "group": "H, which leaves", "length_ang": 1.502, "bond_order": 0.86, "charge": -0.23}, {"atoms": "Si2–N1", "group": "NH₂", "length_ang": 1.747, "bond_order": 0.78, "charge": -1.03, "hydrogen_bonds_accepted": 1, "angle_from_the_leaving_atom": 105}, {"atoms": "Si2–N3", "group": "NH₂", "length_ang": 1.738, "bond_order": 0.81, "charge": -1.01, "hydrogen_bonds_accepted": 1, "angle_from_the_leaving_atom": 100}, {"atoms": "Si2–O5", "group": "O(O)", "length_ang": 2.557, "bond_order": 0.12, "charge": -0.56, "hydrogen_bonds_accepted": 2, "angle_from_the_leaving_atom": 178}, {"atoms": "Si2–H12", "group": "H", "length_ang": 1.478, "bond_order": 0.89, "charge": -0.2, "angle_from_the_leaving_atom": 105}]}, {"point": "intermediate 4", "what": "an adduct", "molecules": "SiH₇N₂O₂⁻ + 3 H₂O", "free_energy_at_25_C_kJ_per_mol": {"ωB97M-V": 25.2, "PBE0-D3(BJ)": 23.5, "r²SCAN-D4": 18.0, "LC-ωPBE-D3(BJ)": 30.5, "CCSD(T)": 26.0, "ωB97M-V in C-PCM": 21.6}, "energy_without_thermal_terms_by_ωB97M-V_kJ_per_mol": -56.8, "centre": "Si2", "centre's_charge": 1.24, "centre's_neighbours": [{"atoms": "Si2–H4", "group": "H, which leaves", "length_ang": 1.512, "bond_order": 0.81, "charge": -0.26}, {"atoms": "Si2–N1", "group": "NH₂", "length_ang": 1.77, "bond_order": 0.74, "charge": -1.0, "hydrogen_bonds_accepted": 1, "angle_from_the_leaving_atom": 121}, {"atoms": "Si2–N3", "group": "NH₂", "length_ang": 1.774, "bond_order": 0.73, "charge": -0.99, "hydrogen_bonds_accepted": 1, "angle_from_the_leaving_atom": 116}, {"atoms": "Si2–O5", "group": "O(O)", "length_ang": 1.908, "bond_order": 0.39, "charge": -0.56, "hydrogen_bonds_accepted": 1, "angle_from_the_leaving_atom": 87}, {"atoms": "Si2–H12", "group": "H", "length_ang": 1.547, "bond_order": 0.77, "charge": -0.31, "angle_from_the_leaving_atom": 95}]}, {"point": "saddle 6", "what": "Between the two ends of its descents, H4–O5 forms, Si2–H4 breaks and O5–O6 breaks.", "unstable_mode_per_cm": "657i", "that_mode_mostly_changes": ["H4–O5", "O5–O6"], "free_energy_at_25_C_kJ_per_mol": {"ωB97M-V": 76.4, "PBE0-D3(BJ)": 58.9, "r²SCAN-D4": 26.2, "LC-ωPBE-D3(BJ)": 99.7, "CCSD(T)": 60.6, "ωB97M-V in C-PCM": 71.2}, "energy_without_thermal_terms_by_ωB97M-V_kJ_per_mol": 0.9, "centre": "Si2", "centre's_charge": 1.35, "centre's_neighbours": [{"atoms": "Si2–H4", "group": "H, which leaves", "length_ang": 1.63, "bond_order": 0.47, "charge": -0.22}, {"atoms": "Si2–N1", "group": "NH₂", "length_ang": 1.76, "bond_order": 0.75, "charge": -1.02, "hydrogen_bonds_accepted": 1, "angle_from_the_leaving_atom": 95}, {"atoms": "Si2–N3", "group": "NH₂", "length_ang": 1.768, "bond_order": 0.73, "charge": -1.0, "hydrogen_bonds_accepted": 1, "angle_from_the_leaving_atom": 91}, {"atoms": "Si2–O5", "group": "O(O)", "length_ang": 1.717, "bond_order": 0.63, "charge": -0.58, "hydrogen_bonds_accepted": 0, "angle_from_the_leaving_atom": 62}, {"atoms": "Si2–H12", "group": "H", "length_ang": 1.508, "bond_order": 0.77, "charge": -0.28, "angle_from_the_leaving_atom": 160}], "other_changing_bonds": [{"atoms": "H4–O5", "length_ang": 1.725, "bond_order": 0.23}, {"atoms": "O5–O6", "length_ang": 1.711, "bond_order": 0.7}]}, "the products' complex"], "barrier_at_25_C_kJ_per_mol": {"ωB97M-V": 76.4, "PBE0-D3(BJ)": 58.9, "r²SCAN-D4": 41.8, "LC-ωPBE-D3(BJ)": 99.7, "CCSD(T)": 60.6, "ωB97M-V in C-PCM": 71.2}}, "other_minima": [{"point": "intermediate 5", "what": "an adduct", "molecules": "SiH₈N₂O + HO₂⁻ + 2 H₂O", "free_energy_at_25_C_kJ_per_mol": {"ωB97M-V": 13.8, "PBE0-D3(BJ)": 7.6, "r²SCAN-D4": -2.7, "LC-ωPBE-D3(BJ)": 13.8, "CCSD(T)": 16.0, "ωB97M-V in C-PCM": 28.1}, "energy_without_thermal_terms_by_ωB97M-V_kJ_per_mol": -73.8, "centre": "Si2", "centre's_charge": 1.27, "centre's_neighbours": [{"atoms": "Si2–H4", "group": "H, which leaves", "length_ang": 1.491, "bond_order": 0.84, "charge": -0.24}, {"atoms": "Si2–N1", "group": "NH₃", "length_ang": 2.07, "bond_order": 0.37, "charge": -0.77, "hydrogen_bonds_accepted": 0, "angle_from_the_leaving_atom": 87}, {"atoms": "Si2–N3", "group": "NH₃", "length_ang": 1.998, "bond_order": 0.43, "charge": -0.78, "hydrogen_bonds_accepted": 0, "angle_from_the_leaving_atom": 90}, {"atoms": "Si2–O8", "group": "O", "length_ang": 1.608, "bond_order": 0.92, "charge": -1.12, "hydrogen_bonds_accepted": 2, "angle_from_the_leaving_atom": 123}, {"atoms": "Si2–H12", "group": "H", "length_ang": 1.491, "bond_order": 0.84, "charge": -0.24, "angle_from_the_leaving_atom": 115}]}, {"point": "intermediate 6", "what": "an adduct", "molecules": "SiH₇N₂O₂⁻ + 3 H₂O", "free_energy_at_25_C_kJ_per_mol": {"ωB97M-V": 12.0, "PBE0-D3(BJ)": 10.2, "r²SCAN-D4": 0.9, "LC-ωPBE-D3(BJ)": 14.7, "CCSD(T)": 15.8, "ωB97M-V in C-PCM": 20.6}, "energy_without_thermal_terms_by_ωB97M-V_kJ_per_mol": -65.8, "centre": "Si2", "centre's_charge": 1.26, "centre's_neighbours": [{"atoms": "Si2–H4", "group": "H, which leaves", "length_ang": 1.492, "bond_order": 0.85, "charge": -0.22}, {"atoms": "Si2–N1", "group": "NH₂", "length_ang": 1.752, "bond_order": 0.76, "charge": -1.01, "hydrogen_bonds_accepted": 1, "angle_from_the_leaving_atom": 122}, {"atoms": "Si2–N3", "group": "NH₃", "length_ang": 2.14, "bond_order": 0.34, "charge": -0.78, "hydrogen_bonds_accepted": 0, "angle_from_the_leaving_atom": 84}, {"atoms": "Si2–O6", "group": "O(O)", "length_ang": 1.739, "bond_order": 0.61, "charge": -0.64, "hydrogen_bonds_accepted": 0, "angle_from_the_leaving_atom": 90}, {"atoms": "Si2–H12", "group": "H", "length_ang": 1.487, "bond_order": 0.84, "charge": -0.24, "angle_from_the_leaving_atom": 118}]}, {"point": "intermediate 7", "what": "an adduct", "molecules": "SiH₁₀N₂O₂ + HO₂⁻ + H₂O", "free_energy_at_25_C_kJ_per_mol": {"ωB97M-V": 5.3, "PBE0-D3(BJ)": 6.6, "r²SCAN-D4": -3.8, "LC-ωPBE-D3(BJ)": 5.3, "CCSD(T)": 10.0, "ωB97M-V in C-PCM": 16.5}, "energy_without_thermal_terms_by_ωB97M-V_kJ_per_mol": -82.2, "centre": "Si2", "centre's_charge": 1.28, "centre's_neighbours": [{"atoms": "Si2–H4", "group": "H, which leaves", "length_ang": 1.538, "bond_order": 0.77, "charge": -0.32}, {"atoms": "Si2–N1", "group": "NH₃", "length_ang": 2.031, "bond_order": 0.4, "charge": -0.75, "hydrogen_bonds_accepted": 0, "angle_from_the_leaving_atom": 88}, {"atoms": "Si2–N3", "group": "NH₃", "length_ang": 1.983, "bond_order": 0.44, "charge": -0.77, "hydrogen_bonds_accepted": 0, "angle_from_the_leaving_atom": 91}, {"atoms": "Si2–O7", "group": "OH", "length_ang": 1.795, "bond_order": 0.51, "charge": -0.92, "hydrogen_bonds_accepted": 1, "angle_from_the_leaving_atom": 90}, {"atoms": "Si2–O8", "group": "OH", "length_ang": 1.762, "bond_order": 0.55, "charge": -0.98, "hydrogen_bonds_accepted": 0, "angle_from_the_leaving_atom": 178}, {"atoms": "Si2–H12", "group": "H", "length_ang": 1.531, "bond_order": 0.78, "charge": -0.3, "angle_from_the_leaving_atom": 93}]}], "ways_into_side_wells": [{"from": "intermediate 4", "to": "intermediate 6", "point": "saddle 7", "what": "Between the two ends of its descents, H21 moves from O9 to N1.", "unstable_mode_per_cm": "1004i", "that_mode_mostly_changes": ["O9–H21", "N1–H21"], "free_energy_at_25_C_kJ_per_mol": {"ωB97M-V": 45.6, "PBE0-D3(BJ)": 38.6, "r²SCAN-D4": 27.9, "LC-ωPBE-D3(BJ)": 48.5, "CCSD(T)": 47.9, "ωB97M-V in C-PCM": 42.6}, "energy_without_thermal_terms_by_ωB97M-V_kJ_per_mol": -23.9, "centre": "Si2", "centre's_charge": 1.27, "centre's_neighbours": [{"atoms": "Si2–H4", "group": "H, which leaves", "length_ang": 1.515, "bond_order": 0.79, "charge": -0.26}, {"atoms": "Si2–N1", "group": "NH₃", "length_ang": 1.84, "bond_order": 0.59, "charge": -0.89, "hydrogen_bonds_accepted": 0, "angle_from_the_leaving_atom": 116}, {"atoms": "Si2–N3", "group": "NH₂", "length_ang": 1.732, "bond_order": 0.84, "charge": -1.03, "hydrogen_bonds_accepted": 0, "angle_from_the_leaving_atom": 123}, {"atoms": "Si2–O5", "group": "O(O)", "length_ang": 1.833, "bond_order": 0.46, "charge": -0.62, "hydrogen_bonds_accepted": 0, "angle_from_the_leaving_atom": 80}, {"atoms": "Si2–H12", "group": "H", "length_ang": 1.548, "bond_order": 0.76, "charge": -0.32, "angle_from_the_leaving_atom": 93}], "other_changing_bonds": [{"atoms": "N1–H21", "length_ang": 1.27, "bond_order": 0.46}, {"atoms": "O9–H21", "length_ang": 1.246, "bond_order": 0.41}]}, {"from": "intermediate 2", "to": "intermediate 7", "point": "saddle 8", "what": "Between the two ends of its descents, Si2–O7 forms, H16 moves from O7 to O6 and H19 moves from O5 to N3.", "unstable_mode_per_cm": "234i", "that_mode_mostly_changes": ["O6–H16", "O7–H16"], "free_energy_at_25_C_kJ_per_mol": {"ωB97M-V": 52.9, "PBE0-D3(BJ)": 50.1, "r²SCAN-D4": 36.7, "LC-ωPBE-D3(BJ)": 53.4, "CCSD(T)": 59.2, "ωB97M-V in C-PCM": 53.4}, "energy_without_thermal_terms_by_ωB97M-V_kJ_per_mol": -26.4, "centre": "Si2", "centre's_charge": 1.25, "centre's_neighbours": [{"atoms": "Si2–H4", "group": "H, which leaves", "length_ang": 1.524, "bond_order": 0.79, "charge": -0.3}, {"atoms": "Si2–N1", "group": "NH₃", "length_ang": 2.062, "bond_order": 0.39, "charge": -0.75, "hydrogen_bonds_accepted": 0, "angle_from_the_leaving_atom": 85}, {"atoms": "Si2–N3", "group": "NH₂", "length_ang": 1.847, "bond_order": 0.62, "charge": -0.98, "hydrogen_bonds_accepted": 1, "angle_from_the_leaving_atom": 94}, {"atoms": "Si2–O7", "group": "OH₂", "length_ang": 2.055, "bond_order": 0.31, "charge": -0.78, "hydrogen_bonds_accepted": 0, "angle_from_the_leaving_atom": 83}, {"atoms": "Si2–O8", "group": "OH", "length_ang": 1.75, "bond_order": 0.57, "charge": -0.98, "hydrogen_bonds_accepted": 0, "angle_from_the_leaving_atom": 166}, {"atoms": "Si2–H12", "group": "H", "length_ang": 1.526, "bond_order": 0.8, "charge": -0.29, "angle_from_the_leaving_atom": 97}], "other_changing_bonds": [{"atoms": "O5–H19", "length_ang": 1.034, "bond_order": 0.66}, {"atoms": "O6–H16", "length_ang": 1.324, "bond_order": 0.33}, {"atoms": "O7–H16", "length_ang": 1.118, "bond_order": 0.53}]}, {"from": "intermediate 2", "to": "intermediate 5", "point": "saddle 9", "what": "Between the two ends of its descents, H10 moves from O9 to N1 and H16 moves from O8 to O9.", "unstable_mode_per_cm": "1085i", "that_mode_mostly_changes": ["O9–H10", "N1–H10"], "free_energy_at_25_C_kJ_per_mol": {"ωB97M-V": 48.7, "PBE0-D3(BJ)": 36.3, "r²SCAN-D4": 28.1, "LC-ωPBE-D3(BJ)": 44.6, "CCSD(T)": 52.2, "ωB97M-V in C-PCM": 57.9}, "energy_without_thermal_terms_by_ωB97M-V_kJ_per_mol": -24.9, "centre": "Si2", "centre's_charge": 1.29, "centre's_neighbours": [{"atoms": "Si2–H4", "group": "H, which leaves", "length_ang": 1.487, "bond_order": 0.86, "charge": -0.23}, {"atoms": "Si2–N1", "group": "NH₃", "length_ang": 1.908, "bond_order": 0.55, "charge": -0.89, "hydrogen_bonds_accepted": 0, "angle_from_the_leaving_atom": 93}, {"atoms": "Si2–N3", "group": "NH₃", "length_ang": 2.016, "bond_order": 0.42, "charge": -0.78, "hydrogen_bonds_accepted": 0, "angle_from_the_leaving_atom": 88}, {"atoms": "Si2–O8", "group": "OH", "length_ang": 1.682, "bond_order": 0.71, "charge": -0.91, "hydrogen_bonds_accepted": 1, "angle_from_the_leaving_atom": 120}, {"atoms": "Si2–H12", "group": "H", "length_ang": 1.49, "bond_order": 0.84, "charge": -0.24, "angle_from_the_leaving_atom": 119}], "other_changing_bonds": [{"atoms": "N1–H10", "length_ang": 1.276, "bond_order": 0.46}, {"atoms": "O9–H10", "length_ang": 1.24, "bond_order": 0.41}], "other_imaginary_modes_counted_as_real_per_cm": ["18i"]}], "net_reaction": {"about": "That bond's reaction with the neutral reagent, between separate molecules in the continuum with no explicit water, each at 1 mol/L but for water, which is pure. The path's own products may differ from these, as by taking up water. Against eight measured equilibria, ωB97M-V's net reactions are 28 kJ/mol (109%) too favourable for the four in which HF replaces a borate's OH, and 6 (47%) off on average for the rest.", "smiles": "N[SiH2]N + OO >> N[SiH](N)O + O", "free_energy_at_25_C_kJ_per_mol": {"ωB97M-V": -446.3, "PBE0-D3(BJ)": -439.6, "r²SCAN-D4": -444.1, "LC-ωPBE-D3(BJ)": -446.9, "CCSD(T)": -458.1, "ωB97M-V in C-PCM": -443.2}, "energy_without_thermal_terms_by_ωB97M-V_kJ_per_mol": -464.7}, "other_saddles_or_held_points": {"about": "These are the structures' own B3LYP-D4 energies, with no thermal terms, above the reactants' complex. None is on the paths above.", "list": [{"between": ["intermediate 2", "an adduct"], "is_a_saddle": true, "energy_kJ_per_mol": 14.0, "changing_bonds_ang": ["Si–O 2.50"]}, {"between": ["intermediate 3", "an adduct"], "is_a_saddle": true, "energy_kJ_per_mol": 17.8, "changing_bonds_ang": ["Si–O 2.50", "O–H 1.05", "O–H 1.47"]}, {"between": ["intermediate 6", "an adduct"], "is_a_saddle": true, "energy_kJ_per_mol": 22.8, "changing_bonds_ang": ["N–H 1.24", "O–H 1.29"]}, {"between": ["an adduct", "an adduct"], "is_a_saddle": true, "energy_kJ_per_mol": 24.0, "changing_bonds_ang": ["Si–O 2.36"]}, {"between": ["intermediate 3", "an adduct"], "is_a_saddle": true, "energy_kJ_per_mol": 31.8, "changing_bonds_ang": ["Si–O 2.50"]}, {"between": ["intermediate 7", "an adduct"], "is_a_saddle": true, "energy_kJ_per_mol": 34.6, "changing_bonds_ang": ["Si–O 2.64"]}]}, "starts_in_the_search": 8362, "series": ["Si–H, with H or NH₂ on the centre, in which what changes is the number of NH₂ groups on the centre", "SiH(NH₂)₂–H with each etchant"], "structures_ang": {"the separate cluster": ["N -1.039 0.898 0.660", "Si 0.173 -0.319 0.486", "N 0.903 -0.648 -1.043", "H -0.781 1.881 0.574", "H -1.966 0.746 0.262", "H -0.469 -1.587 0.908", "H 1.283 0.085 1.382", "H 1.544 0.032 -1.451", "H 0.352 -1.090 -1.779"], "the reactants' complex": ["N 1.811 -1.151 -0.033", "Si 1.532 -1.058 1.665", "N -0.122 -0.588 1.916", "H 2.320 -0.028 2.394", "O -1.027 1.274 -0.985", "O -1.051 1.650 0.431", "O 1.508 1.486 -1.568", "O -0.827 -1.393 -1.285", "O -3.541 1.357 -1.707", "H 1.860 -0.273 -0.565", "H 2.536 -1.795 -0.351", "H 1.890 -2.399 2.200", "H -0.352 -0.260 2.856", "H 0.067 -1.522 -0.899", "H -0.835 -1.260 1.624", "H 1.828 2.287 -1.130", "H 0.516 1.445 -1.354", "H -0.689 0.849 0.896", "H -0.967 -0.412 -1.158", "H -3.886 0.471 -1.524", "H -2.570 1.319 -1.425"], "saddle 1": ["N 0.757 1.611 -0.807", "Si -0.530 0.585 -1.382", "N -0.399 -1.102 -0.969", "H -0.357 0.594 -2.865", "O -2.442 -1.461 1.487", "O -2.916 -1.656 0.119", "O 1.433 -0.340 2.284", "O -0.935 0.441 1.358", "O 2.984 0.075 -0.102", "H 2.211 0.612 -0.436", "H 0.607 2.031 0.111", "H -1.884 1.112 -1.113", "H -2.073 -1.575 -0.409", "H 0.003 -1.312 -0.055", "H 1.067 2.331 -1.461", "H 0.544 -0.010 1.960", "H -1.358 1.257 1.659", "H -1.771 -0.526 1.434", "H 0.055 -1.687 -1.672", "H 2.022 -0.253 1.507", "H 2.981 -0.726 -0.647"], "intermediate 1": ["N 1.368 -0.431 -0.718", "Si 0.785 1.134 -0.092", "N -0.786 1.104 0.762", "H 1.539 2.432 -0.239", "O -0.366 -2.150 0.430", "O -1.617 -1.426 0.326", "O -1.766 -0.571 -2.388", "O -0.030 1.397 -1.691", "O 0.885 -1.240 2.803", "H -1.835 -1.015 -1.518", "H 2.238 -0.767 -0.305", "H 1.517 0.828 1.278", "H -1.548 1.646 0.351", "H -0.751 1.289 1.764", "H 1.417 -0.540 -1.731", "H -1.144 0.179 -2.191", "H -0.425 2.277 -1.760", "H 0.293 -1.562 -0.097", "H -1.349 -0.464 0.576", "H 1.188 -0.424 2.348", "H 0.387 -1.696 2.090"], "saddle 2": ["N -0.160 1.099 -0.729", "Si 1.350 0.359 -0.170", "N 1.187 -0.987 -1.522", "H 2.692 0.806 -0.679", "O -1.262 -2.577 -0.186", "O -1.025 -2.223 -1.578", "O -2.119 -0.139 0.721", "O 1.385 1.623 1.157", "O -0.743 1.258 2.826", "H -1.446 0.357 0.147", "H -0.276 2.089 -0.516", "H 1.361 -0.739 0.852", "H 1.925 -1.685 -1.395", "H 1.335 -0.614 -2.466", "H -0.427 0.930 -1.697", "H -2.991 0.149 0.410", "H 2.182 1.526 1.698", "H -1.649 -1.744 0.186", "H -0.019 -1.669 -1.545", "H -1.352 0.766 2.239", "H 0.051 1.414 2.248"], "intermediate 2": ["N -1.079 2.269 0.503", "Si -0.290 0.383 1.383", "N 1.192 0.804 0.542", "H -1.403 -0.166 0.564", "O 1.544 -0.479 -1.943", "O 0.490 -1.498 -2.018", "O -1.703 -0.147 -2.306", "O 0.253 -1.075 2.106", "O 0.719 -2.940 0.093", "H -0.614 3.120 0.833", "H -2.068 2.359 0.751", "H -0.663 1.061 2.651", "H 1.369 -0.032 -1.068", "H 1.363 1.773 0.279", "H -1.032 2.276 -0.520", "H -0.840 -0.680 -2.190", "H 0.454 -1.782 1.449", "H -1.993 0.023 -1.397", "H 2.036 0.424 0.971", "H 0.654 -2.370 -0.764", "H 1.609 -3.322 0.081"], "saddle 3": ["N 0.070 1.725 0.170", "Si -0.995 0.862 -1.109", "N -1.620 -0.322 0.366", "H -1.206 -0.335 -1.981", "O 1.227 -0.597 -0.833", "O 2.156 0.237 -0.055", "O 0.234 -2.311 0.859", "O -0.097 1.740 -2.307", "O 2.130 -1.113 2.287", "H 1.050 1.208 0.195", "H 0.251 2.693 -0.109", "H -2.267 1.640 -1.052", "H -0.968 -1.130 0.567", "H -2.505 -0.738 0.060", "H -0.309 1.752 1.120", "H 0.199 -3.216 0.519", "H 2.266 -0.523 1.494", "H -0.139 1.321 -3.178", "H -1.821 0.142 1.258", "H 1.430 -1.717 1.910", "H 0.914 -1.318 -0.181"], "intermediate 3": ["N -1.539 -1.450 0.967", "Si -0.571 0.329 0.914", "N 0.396 2.107 0.899", "H -1.889 1.040 0.570", "O 0.761 -0.442 -1.423", "O -0.445 0.225 -0.874", "O -0.190 -2.840 -1.420", "O 0.945 -0.492 1.162", "O 2.256 1.661 -1.508", "H -1.243 -2.041 0.177", "H -1.337 -1.969 1.825", "H -0.790 0.476 2.423", "H -0.244 2.901 0.819", "H 0.949 2.248 1.747", "H -2.555 -1.346 0.909", "H 0.215 -1.903 -1.487", "H 1.273 -0.688 0.253", "H -0.740 -2.938 -2.210", "H 1.046 2.152 0.100", "H 2.013 2.159 -2.302", "H 1.690 0.810 -1.540"], "saddle 4": ["N 0.708 -0.289 -1.394", "Si -0.576 0.841 -0.800", "N 1.005 1.948 0.073", "H -1.507 1.618 0.283", "O 0.022 -1.394 0.961", "O -0.805 0.107 0.792", "O 1.913 -0.035 2.341", "O -1.893 -0.004 -1.601", "O -2.205 -2.589 -0.016", "H 0.474 -0.754 -2.271", "H 0.468 -1.279 0.069", "H -0.613 1.973 -1.809", "H 0.632 2.794 0.511", "H 1.715 2.251 -0.599", "H 1.663 0.057 -1.470", "H 1.237 -0.600 1.878", "H -1.393 -2.209 0.417", "H 2.727 -0.559 2.327", "H 1.477 1.412 0.811", "H -2.913 -2.465 0.632", "H -2.134 -0.823 -1.134"], "the products' complex": ["N -0.378 1.713 0.213", "Si 1.271 1.230 -0.140", "N 1.435 1.604 -1.824", "H 0.723 -0.782 1.654", "O -2.443 -1.218 1.629", "O 1.467 -0.292 0.331", "O 0.209 -1.080 2.478", "O 0.213 -2.030 -1.167", "O -1.975 -0.287 -1.006", "H -0.694 1.551 1.170", "H -2.371 -0.914 0.697", "H 2.279 2.115 0.523", "H 2.373 1.615 -2.223", "H 0.791 1.167 -2.484", "H -1.513 -1.195 1.956", "H 0.570 -1.950 2.703", "H -0.637 2.665 -0.052", "H 0.744 -1.369 -0.606", "H 0.672 -2.064 -2.019", "H -1.455 0.481 -0.641", "H -1.279 -0.959 -1.191"], "saddle 5": ["N -0.351 -1.067 2.043", "Si 0.302 -1.460 0.471", "N 1.769 -0.658 -0.005", "H 0.809 -2.868 0.590", "O -0.549 0.932 0.158", "O -0.093 1.617 1.368", "O 0.289 2.201 -1.935", "O 1.632 -0.097 -2.814", "O -3.096 0.548 0.503", "H -2.098 0.693 0.366", "H -0.086 -1.683 2.811", "H -0.741 -1.515 -0.575", "H -0.022 0.837 1.971", "H 1.821 0.347 0.152", "H -1.353 -0.881 2.094", "H -0.052 1.738 -1.092", "H 1.143 0.744 -2.668", "H 1.745 -0.428 -1.889", "H 2.636 -1.102 0.297", "H -0.506 2.514 -2.392", "H -3.199 -0.413 0.548"], "intermediate 4": ["N 0.661 -1.621 -0.510", "Si -0.460 -1.171 0.784", "N -1.371 0.350 0.730", "H -0.490 -1.924 2.095", "O 1.052 -0.240 1.481", "O 0.762 0.339 2.776", "O 2.108 1.697 -0.124", "O -1.439 1.717 -1.669", "O 0.920 0.451 -2.408", "H 0.390 -2.448 -1.041", "H 1.655 -1.678 -0.286", "H -1.621 -1.963 0.139", "H -1.078 1.067 1.395", "H -1.411 1.201 -0.803", "H -2.381 0.226 0.815", "H 1.727 1.034 0.505", "H 1.790 1.376 -0.995", "H 0.547 -0.444 3.319", "H -2.239 1.406 -2.118", "H 0.073 0.943 -2.304", "H 0.806 -0.318 -1.781"], "saddle 6": ["N 2.329 0.372 0.881", "Si 0.823 -0.254 0.220", "N 0.453 -1.983 0.236", "H 1.383 -0.356 -1.308", "O 0.135 0.783 -0.962", "O -1.008 1.910 -0.369", "O -2.068 -2.289 -0.903", "O -3.160 0.183 -0.134", "O 1.309 3.087 0.809", "H 3.196 0.177 0.379", "H 2.481 0.223 1.880", "H -0.065 0.105 1.385", "H 0.306 -2.394 1.161", "H 1.066 -2.597 -0.304", "H -1.143 2.369 -1.215", "H -1.944 -2.318 -1.864", "H -1.142 -2.192 -0.527", "H -2.798 -0.684 -0.422", "H -2.399 0.807 -0.209", "H 0.446 2.823 0.421", "H 1.798 2.228 0.846"], "intermediate 5": ["N 0.001 -1.813 -2.761", "Si 0.646 -0.590 -1.220", "N 1.489 0.561 0.178", "H 1.100 0.357 -2.278", "O -0.799 -1.158 2.012", "O 0.282 -0.314 2.554", "O -1.711 1.916 0.067", "O -0.819 -0.520 -0.563", "O -0.796 1.979 2.724", "H -0.736 -1.362 -3.312", "H 0.750 -2.068 -3.412", "H 1.613 -1.674 -0.882", "H 1.162 0.239 1.125", "H 2.513 0.547 0.157", "H -0.395 -2.687 -2.402", "H -1.436 2.000 1.008", "H -0.368 1.029 2.696", "H -1.382 1.006 -0.195", "H 1.203 1.541 0.087", "H -1.502 1.928 3.384", "H -0.815 -0.916 1.033"], "intermediate 6": ["N -0.554 0.112 -1.126", "Si -0.564 1.146 0.288", "N -2.669 0.765 0.363", "H -0.994 2.573 0.233", "O 2.061 0.534 0.381", "O 1.100 1.650 0.286", "O -0.241 -2.519 -0.083", "O 1.641 -1.603 1.781", "O 2.540 -0.114 -2.056", "H -1.389 0.049 -1.704", "H -0.391 -1.627 -0.492", "H -0.572 0.453 1.604", "H -2.888 -0.234 0.435", "H -3.070 1.214 1.191", "H 0.272 0.186 -1.720", "H 1.228 -1.378 2.628", "H 1.729 -0.714 1.285", "H 0.409 -2.319 0.628", "H -3.185 1.127 -0.446", "H 3.168 0.539 -2.395", "H 2.368 0.160 -1.080"], "intermediate 7": ["N 1.250 0.808 -2.591", "Si 0.735 -0.324 -0.984", "N 0.235 -1.499 0.532", "H -0.458 -0.842 -1.804", "O -0.680 0.028 2.723", "O -0.390 1.408 2.296", "O -0.289 1.012 -0.359", "O 2.083 0.337 -0.062", "O -3.088 -0.388 1.929", "H 0.725 1.686 -2.633", "H 2.243 1.054 -2.578", "H 1.670 -1.406 -1.531", "H -0.512 -2.151 0.277", "H 1.031 -2.068 0.830", "H 1.073 0.310 -3.467", "H -0.352 1.317 1.305", "H -3.679 -0.124 2.648", "H 1.833 1.084 0.499", "H -0.095 -0.960 1.373", "H -1.197 0.924 -0.680", "H -2.137 -0.204 2.278"], "saddle 7": ["N 1.013 0.173 0.831", "Si 1.282 -0.492 -0.864", "N 2.317 0.359 -1.961", "H 0.415 -1.665 -1.273", "O -0.218 0.394 -1.433", "O -0.226 1.844 -1.197", "O -2.143 1.803 0.768", "O -1.816 -2.585 0.252", "O -1.223 -0.466 1.782", "H 1.788 -0.037 1.463", "H 0.918 1.192 0.806", "H 2.427 -1.410 -0.372", "H -0.940 1.916 -0.512", "H 3.328 0.285 -1.910", "H 2.011 1.154 -2.516", "H -3.024 1.639 0.400", "H -1.875 0.939 1.207", "H -1.631 -1.827 0.874", "H -1.149 -2.464 -0.446", "H -1.171 -0.556 2.745", "H -0.083 -0.196 1.355"], "saddle 8": ["N 0.982 0.108 -2.644", "Si 0.597 -1.012 -0.956", "N 0.118 -1.876 0.606", "H -0.585 -1.558 -1.749", "O -0.651 -0.106 2.453", "O -0.194 1.106 1.762", "O -0.719 0.511 -0.539", "O 1.776 -0.001 -0.151", "O -1.634 3.039 2.824", "H 0.413 0.958 -2.671", "H 1.961 0.398 -2.695", "H 1.634 -1.999 -1.485", "H -0.582 -2.602 0.444", "H 0.921 -2.346 1.031", "H 0.776 -0.423 -3.495", "H -0.551 0.849 0.513", "H -2.544 2.889 2.529", "H 1.399 0.432 0.637", "H -0.384 -0.842 1.778", "H -1.629 0.187 -0.602", "H -1.102 2.289 2.409"], "saddle 9": ["N 1.059 -1.187 1.732", "Si 1.070 0.066 0.294", "N 1.046 1.383 -1.233", "H 2.343 0.694 0.738", "O -1.495 1.089 -2.373", "O -2.269 1.442 -1.169", "O -1.387 -1.485 -2.363", "O -0.402 0.747 0.740", "O -1.003 -0.548 2.996", "H 0.030 -0.966 2.453", "H 1.898 -1.124 2.316", "H 1.109 -1.001 -0.745", "H 0.148 1.307 -1.776", "H 1.131 2.354 -0.915", "H 1.015 -2.157 1.407", "H -0.798 0.352 1.568", "H -1.649 1.206 -0.437", "H -1.434 -0.459 -2.362", "H 1.824 1.216 -1.877", "H -0.564 -1.689 -1.893", "H -1.673 -1.240 2.900"]}, "run_times": ["search by a learned potential (OrbMol-v2) plus a model of solvation, 3 runs (12 to 21 atoms): 128 to 1,568 s each on 16 vCPUs (AMD EPYC, Intel Xeon).", "convergence of saddles, with the descents to their ends, by B3LYP-D4 in C-PCM water, in PySCF, 16 runs (21 atoms): 190 to 530 s each on 8 vCPUs (AMD EPYC, Intel Xeon).", "relaxation of the lowest candidates by B3LYP-D4 in C-PCM water, in PySCF, 10 runs (21 atoms): 50 to 289 s each on 8 vCPUs (AMD EPYC, Intel Xeon).", "vibrations by B3LYP-D4 in C-PCM water, in PySCF, 18 runs (21 atoms): 235 to 463 s each on 16 vCPUs (AMD EPYC, Intel Xeon).", "def2-TZVPD single points in PySCF, in four functionals in SMD water, and in ωB97M-V also in C-PCM and a vacuum, 28 runs (3 to 21 atoms): 18 to 519 s each on 4 vCPUs (AMD EPYC, Intel Xeon).", "search by a learned potential (OrbMol-v2) plus a model of solvation, 4 runs (3 to 10 atoms): 10 to 241 s each on 4 vCPUs (AMD EPYC).", "relaxation of the lowest candidates by B3LYP-D4 in C-PCM water, in PySCF, 6 runs (3 to 12 atoms): 17 to 139 s each on 4 vCPUs (AMD EPYC).", "vibrations by B3LYP-D4 in C-PCM water, in PySCF, 6 runs (3 to 12 atoms): 7 to 170 s each on 4 vCPUs (AMD EPYC, Intel Xeon).", "search by a learned potential (OrbMol-v2) plus a model of solvation, with no result as it stopped with an error: 42 s on 16 vCPUs (Intel Xeon)."]}